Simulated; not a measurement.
{"series": "Core levels after adsorption of GaEt3 on monoclinic HfO₂(-111)", "what_changes": "how the surface is ended", "about": "These values are gathered from the members' own records, and the series may have further members that aren't given here. A pair of members is compared in the methods that have both. The methods disagree on it if two put it in opposite orders, each by more than any stated margin, and it's otherwise too close to tell if one is within that margin. Signs are counted likewise. A percentage is null where the mean size is within the margin. Agreement between methods doesn't show that they're right.", "quantities": [{"quantity": "Ga 2p3/2 binding energy from the clean face's vacuum level, in eV", "methods_and_checks": ["Plane-wave PAW DFT in VASP 6.6.1, as the difference of total energies with and without a core hole, corrected on a surface for the hole's periodic images. Each functional takes the same structure, which r²SCAN+rVV10 in our DFT code relaxed, mostly from a learned potential's proposal. Each element's binding energies are tied to one measured line, so the functionals' agreement on their size shows little, and it's their changes between members that test them. The runs have a frozen core, and on our test molecules r²SCAN's 2p shifts of Al, Si, P and S were on average 6 to 7% larger than all-electron PySCF's, by up to 0.6 eV, and some metals' were off by as large a share or more. A small shift whose initial- and final-state parts nearly cancel can be off by a larger one. A member with unlike atoms of an element gives the sort that its note names. Unless the quantity names an element, that atom can be of another element from one member to the next, as the one that binds comes first. Outside metals each face has its own zero, its vacuum level, so a change of binding energy between faces includes that of their potentials, and spectra wouldn't show it as it stands. Members can differ in their site and coverage, and their own records have the known errors."], "members": [{"member": "bare monoclinic HfO₂(-111)", "note": "2p3/2 of Ga in GaEt3, bonded to 3 C, and to O of the surface; its sort is unchecked against measurements", "r²SCAN": 1121.08, "HSE06": 1121.07, "PBEsol": 1120.99}, {"member": "hydroxylated monoclinic HfO₂(-111), with 2.3 terminal OH and 2.3 bridging OH per nm²", "note": "2p3/2 of Ga in GaEt3, bonded to 3 C, and to O of the surface; its sort is unchecked against measurements", "r²SCAN": 1120.97, "HSE06": 1120.97, "PBEsol": 1120.84}], "agreement": {"margin": 0.1, "all methods": {"on_each_member's_sign": {"agree": 2, "disagree": 0}, "on_each_pair's_order": {"agree": 0, "disagree": 0, "too_close_to_tell": 1}}, "HSE06 against r²SCAN": {"on_each_member's_sign": {"agree": 2, "disagree": 0}, "on_each_pair's_order": {"agree": 0, "disagree": 0, "too_close_to_tell": 1}, "mean_difference": -0.005, "mean_absolute_difference_as_percent_of_the_mean_size": 0.0, "mean_absolute_difference_in_changes_between_members_as_percent_of_their_mean_size": 9.1}, "PBEsol against r²SCAN": {"on_each_member's_sign": {"agree": 2, "disagree": 0}, "on_each_pair's_order": {"agree": 1, "disagree": 0}, "mean_difference": -0.11, "mean_absolute_difference_as_percent_of_the_mean_size": 0.0, "mean_absolute_difference_in_changes_between_members_as_percent_of_their_mean_size": 36.4}}}, {"quantity": "shift from free GaEt3's Ga bonded to 3 C, in eV", "methods_and_checks": ["Plane-wave PAW DFT in VASP 6.6.1, as the difference of total energies with and without a core hole, corrected on a surface for the hole's periodic images. Each functional takes the same structure, which r²SCAN+rVV10 in our DFT code relaxed, mostly from a learned potential's proposal. Each element's binding energies are tied to one measured line, so the functionals' agreement on their size shows little, and it's their changes between members that test them. The runs have a frozen core, and on our test molecules r²SCAN's 2p shifts of Al, Si, P and S were on average 6 to 7% larger than all-electron PySCF's, by up to 0.6 eV, and some metals' were off by as large a share or more. A small shift whose initial- and final-state parts nearly cancel can be off by a larger one. A member with unlike atoms of an element gives the sort that its note names. Unless the quantity names an element, that atom can be of another element from one member to the next, as the one that binds comes first. Outside metals each face has its own zero, its vacuum level, so a change of binding energy between faces includes that of their potentials, and spectra wouldn't show it as it stands. Members can differ in their site and coverage, and their own records have the known errors."], "members": [{"member": "bare monoclinic HfO₂(-111)", "note": "2p3/2 of Ga in GaEt3, bonded to 3 C, and to O of the surface; counted from free GaEt3's Ga bonded to 3 C; its sort is unchecked against measurements", "r²SCAN": -1.68, "HSE06": -1.69, "PBEsol": -1.68}, {"member": "hydroxylated monoclinic HfO₂(-111), with 2.3 terminal OH and 2.3 bridging OH per nm²", "note": "2p3/2 of Ga in GaEt3, bonded to 3 C, and to O of the surface; counted from free GaEt3's Ga bonded to 3 C; its sort is unchecked against measurements", "r²SCAN": -1.79, "HSE06": -1.79, "PBEsol": -1.82}], "agreement": {"margin": 0.1, "all methods": {"on_each_member's_sign": {"agree": 2, "disagree": 0}, "on_each_pair's_order": {"agree": 0, "disagree": 0, "too_close_to_tell": 1}}, "HSE06 against r²SCAN": {"on_each_member's_sign": {"agree": 2, "disagree": 0}, "on_each_pair's_order": {"agree": 0, "disagree": 0, "too_close_to_tell": 1}, "mean_difference": -0.005, "mean_absolute_difference_as_percent_of_the_mean_size": 0.3, "mean_absolute_difference_in_changes_between_members_as_percent_of_their_mean_size": 9.1}, "PBEsol against r²SCAN": {"on_each_member's_sign": {"agree": 2, "disagree": 0}, "on_each_pair's_order": {"agree": 1, "disagree": 0}, "mean_difference": -0.015, "mean_absolute_difference_as_percent_of_the_mean_size": 0.9, "mean_absolute_difference_in_changes_between_members_as_percent_of_their_mean_size": 27.3}}}, {"quantity": "C 1s binding energy from the clean face's vacuum level, in eV", "methods_and_checks": ["Plane-wave PAW DFT in VASP 6.6.1, as the difference of total energies with and without a core hole, corrected on a surface for the hole's periodic images. Each functional takes the same structure, which r²SCAN+rVV10 in our DFT code relaxed, mostly from a learned potential's proposal. Each element's binding energies are tied to one measured line, so the functionals' agreement on their size shows little, and it's their changes between members that test them. The runs have a frozen core, and on our test molecules r²SCAN's 2p shifts of Al, Si, P and S were on average 6 to 7% larger than all-electron PySCF's, by up to 0.6 eV, and some metals' were off by as large a share or more. A small shift whose initial- and final-state parts nearly cancel can be off by a larger one. A member with unlike atoms of an element gives the sort that its note names. Unless the quantity names an element, that atom can be of another element from one member to the next, as the one that binds comes first. Outside metals each face has its own zero, its vacuum level, so a change of binding energy between faces includes that of their potentials, and spectra wouldn't show it as it stands. Members can differ in their site and coverage, and their own records have the known errors."], "members": [{"member": "bare monoclinic HfO₂(-111)", "note": "1s of C in GaEt3, bonded to 2 H, C and Ga, and to Hf of the surface; its sort is unchecked against measurements", "r²SCAN": 288.74, "HSE06": 288.78, "PBEsol": 288.86}, {"member": "hydroxylated monoclinic HfO₂(-111), with 2.3 terminal OH and 2.3 bridging OH per nm²", "note": "1s of C in GaEt3, bonded to 2 H, C and Ga, and to Hf of the surface; its sort is unchecked against measurements", "r²SCAN": 288.29, "HSE06": 288.32, "PBEsol": 288.37}], "agreement": {"margin": 0.1, "all methods": {"on_each_member's_sign": {"agree": 2, "disagree": 0}, "on_each_pair's_order": {"agree": 1, "disagree": 0}}, "HSE06 against r²SCAN": {"on_each_member's_sign": {"agree": 2, "disagree": 0}, "on_each_pair's_order": {"agree": 1, "disagree": 0}, "mean_difference": 0.035, "mean_absolute_difference_as_percent_of_the_mean_size": 0.0, "mean_absolute_difference_in_changes_between_members_as_percent_of_their_mean_size": 2.2}, "PBEsol against r²SCAN": {"on_each_member's_sign": {"agree": 2, "disagree": 0}, "on_each_pair's_order": {"agree": 1, "disagree": 0}, "mean_difference": 0.1, "mean_absolute_difference_as_percent_of_the_mean_size": 0.0, "mean_absolute_difference_in_changes_between_members_as_percent_of_their_mean_size": 8.9}}}, {"quantity": "shift from free GaEt3's C bonded to 2 H, C and Ga, in eV", "methods_and_checks": ["Plane-wave PAW DFT in VASP 6.6.1, as the difference of total energies with and without a core hole, corrected on a surface for the hole's periodic images. Each functional takes the same structure, which r²SCAN+rVV10 in our DFT code relaxed, mostly from a learned potential's proposal. Each element's binding energies are tied to one measured line, so the functionals' agreement on their size shows little, and it's their changes between members that test them. The runs have a frozen core, and on our test molecules r²SCAN's 2p shifts of Al, Si, P and S were on average 6 to 7% larger than all-electron PySCF's, by up to 0.6 eV, and some metals' were off by as large a share or more. A small shift whose initial- and final-state parts nearly cancel can be off by a larger one. A member with unlike atoms of an element gives the sort that its note names. Unless the quantity names an element, that atom can be of another element from one member to the next, as the one that binds comes first. Outside metals each face has its own zero, its vacuum level, so a change of binding energy between faces includes that of their potentials, and spectra wouldn't show it as it stands. Members can differ in their site and coverage, and their own records have the known errors."], "members": [{"member": "bare monoclinic HfO₂(-111)", "note": "1s of C in GaEt3, bonded to 2 H, C and Ga, and to Hf of the surface; counted from free GaEt3's C bonded to 2 H, C and Ga; its sort is unchecked against measurements", "r²SCAN": -0.75, "HSE06": -0.74, "PBEsol": -0.75}, {"member": "hydroxylated monoclinic HfO₂(-111), with 2.3 terminal OH and 2.3 bridging OH per nm²", "note": "1s of C in GaEt3, bonded to 2 H, C and Ga, and to Hf of the surface; counted from free GaEt3's C bonded to 2 H, C and Ga; its sort is unchecked against measurements", "r²SCAN": -1.2, "HSE06": -1.19, "PBEsol": -1.24}], "agreement": {"margin": 0.1, "all methods": {"on_each_member's_sign": {"agree": 2, "disagree": 0}, "on_each_pair's_order": {"agree": 1, "disagree": 0}}, "HSE06 against r²SCAN": {"on_each_member's_sign": {"agree": 2, "disagree": 0}, "on_each_pair's_order": {"agree": 1, "disagree": 0}, "mean_difference": 0.01, "mean_absolute_difference_as_percent_of_the_mean_size": 1.0, "mean_absolute_difference_in_changes_between_members_as_percent_of_their_mean_size": 0.0}, "PBEsol against r²SCAN": {"on_each_member's_sign": {"agree": 2, "disagree": 0}, "on_each_pair's_order": {"agree": 1, "disagree": 0}, "mean_difference": -0.02, "mean_absolute_difference_as_percent_of_the_mean_size": 2.1, "mean_absolute_difference_in_changes_between_members_as_percent_of_their_mean_size": 8.9}}}, {"quantity": "shift from free GaEt3's C bonded to 3 H and C, in eV", "methods_and_checks": ["Plane-wave PAW DFT in VASP 6.6.1, as the difference of total energies with and without a core hole, corrected on a surface for the hole's periodic images. Each functional takes the same structure, which r²SCAN+rVV10 in our DFT code relaxed, mostly from a learned potential's proposal. Each element's binding energies are tied to one measured line, so the functionals' agreement on their size shows little, and it's their changes between members that test them. The runs have a frozen core, and on our test molecules r²SCAN's 2p shifts of Al, Si, P and S were on average 6 to 7% larger than all-electron PySCF's, by up to 0.6 eV, and some metals' were off by as large a share or more. A small shift whose initial- and final-state parts nearly cancel can be off by a larger one. A member with unlike atoms of an element gives the sort that its note names. Unless the quantity names an element, that atom can be of another element from one member to the next, as the one that binds comes first. Outside metals each face has its own zero, its vacuum level, so a change of binding energy between faces includes that of their potentials, and spectra wouldn't show it as it stands. Members can differ in their site and coverage, and their own records have the known errors."], "members": [{"member": "bare monoclinic HfO₂(-111)", "note": "1s of C in GaEt3, bonded to 3 H and C; the mean of 2 at -1.04 and 1 at -0.60 in r²SCAN; counted from free GaEt3's C bonded to 3 H and C; its sort is unchecked against measurements", "r²SCAN": -0.9, "HSE06": -0.91, "PBEsol": -0.93}, {"member": "hydroxylated monoclinic HfO₂(-111), with 2.3 terminal OH and 2.3 bridging OH per nm²", "note": "1s of C in GaEt3, bonded to 3 H and C; counted from free GaEt3's C bonded to 3 H and C; its sort is unchecked against measurements", "r²SCAN": -0.88, "HSE06": -0.88, "PBEsol": -0.92}], "agreement": {"margin": 0.1, "all methods": {"on_each_member's_sign": {"agree": 2, "disagree": 0}, "on_each_pair's_order": {"agree": 0, "disagree": 0, "too_close_to_tell": 1}}, "HSE06 against r²SCAN": {"on_each_member's_sign": {"agree": 2, "disagree": 0}, "on_each_pair's_order": {"agree": 0, "disagree": 0, "too_close_to_tell": 1}, "mean_difference": -0.005, "mean_absolute_difference_as_percent_of_the_mean_size": 0.6, "mean_absolute_difference_in_changes_between_members_as_percent_of_their_mean_size": null}, "PBEsol against r²SCAN": {"on_each_member's_sign": {"agree": 2, "disagree": 0}, "on_each_pair's_order": {"agree": 0, "disagree": 0, "too_close_to_tell": 1}, "mean_difference": -0.035, "mean_absolute_difference_as_percent_of_the_mean_size": 3.9, "mean_absolute_difference_in_changes_between_members_as_percent_of_their_mean_size": null}}}, {"quantity": "shift from the substrate's own line, of a surface atom that the species has changed, in eV", "methods_and_checks": ["Plane-wave PAW DFT in VASP 6.6.1, as the difference of total energies with and without a core hole, corrected on a surface for the hole's periodic images. Each functional takes the same structure, which r²SCAN+rVV10 in our DFT code relaxed, mostly from a learned potential's proposal. Each element's binding energies are tied to one measured line, so the functionals' agreement on their size shows little, and it's their changes between members that test them. The runs have a frozen core, and on our test molecules r²SCAN's 2p shifts of Al, Si, P and S were on average 6 to 7% larger than all-electron PySCF's, by up to 0.6 eV, and some metals' were off by as large a share or more. A small shift whose initial- and final-state parts nearly cancel can be off by a larger one. A member with unlike atoms of an element gives the sort that its note names. Unless the quantity names an element, that atom can be of another element from one member to the next, as the one that binds comes first. Outside metals each face has its own zero, its vacuum level, so a change of binding energy between faces includes that of their potentials, and spectra wouldn't show it as it stands. Members can differ in their site and coverage, and their own records have the known errors."], "members": [{"member": "bare monoclinic HfO₂(-111)", "note": "4f7/2 of surface Hf bonded to 6 O and H, and to C of the species; its sort is unchecked against measurements", "r²SCAN": 0.05, "HSE06": 0.09, "PBEsol": 0.02}, {"member": "hydroxylated monoclinic HfO₂(-111), with 2.3 terminal OH and 2.3 bridging OH per nm²", "note": "4f7/2 of surface Hf bonded to 6 O, and to C of the species; its sort is unchecked against measurements", "r²SCAN": 0.14, "HSE06": 0.17, "PBEsol": 0.12}], "agreement": {"margin": 0.1, "all methods": {"on_each_member's_sign": {"agree": 1, "disagree": 0, "too_close_to_tell": 1}, "on_each_pair's_order": {"agree": 0, "disagree": 0, "too_close_to_tell": 1}}, "HSE06 against r²SCAN": {"on_each_member's_sign": {"agree": 1, "disagree": 0, "too_close_to_tell": 1}, "on_each_pair's_order": {"agree": 0, "disagree": 0, "too_close_to_tell": 1}, "mean_difference": 0.035, "mean_absolute_difference_as_percent_of_the_mean_size": null, "mean_absolute_difference_in_changes_between_members_as_percent_of_their_mean_size": null}, "PBEsol against r²SCAN": {"on_each_member's_sign": {"agree": 1, "disagree": 0, "too_close_to_tell": 1}, "on_each_pair's_order": {"agree": 0, "disagree": 0, "too_close_to_tell": 1}, "mean_difference": -0.025, "mean_absolute_difference_as_percent_of_the_mean_size": null, "mean_absolute_difference_in_changes_between_members_as_percent_of_their_mean_size": null}}}]}